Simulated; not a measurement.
{"series": "decomposition of an adsorbed fragment, as the crystal changes (reaction: In(CH₃)₂* → InCH₃* + CH₃*; face: (001)-2×1; cover of the other sites: none; other atom's group: CH₃; strain: that of growth on Si; at the two atoms of one dimer (Si–In(CH₃)₂ and Si–CH₃))", "what_changes": "the crystal", "about": "These values are gathered from the members' own records, and the series may have further members that aren't given here. A pair of members is compared in the methods that have both. The methods disagree on it if two put it in opposite orders, each by more than any stated margin, and it's otherwise too close to tell if one is within that margin. Signs are counted likewise. A percentage is null where the mean size is within the margin. Agreement between methods doesn't show that they're right.", "quantities": [{"quantity": "the barrier from the lowest earlier minimum on the surface to the saddle, in eV", "methods_and_checks": ["Plane-wave PAW DFT on slabs in the DFT code, with no zero-point terms. A learned potential proposed the structures, r²SCAN+rVV10 converged them, and any other method is a single point on those. This sort of step missed our check against measurements. Against a barrier that we estimated from the measured lifetime of SiH₃ on Si(001) and an assumed prefactor, with zero-point terms added and the lowest of our mechanisms, r²SCAN+rVV10 was 0.34 eV too low (36% of its size). On the same structures the error was 0.34 eV (37%) in HSE06-D3(BJ), 0.53 eV (56%) in rev-vdW-DF2, 0.40 eV (43%) in RPBE. RPBE has no dispersion term, so can put a state that dispersion binds, as it does a large adsorbed molecule, far too high. The methods' agreement is therefore also counted without it."], "members": [{"member": "Si", "note": "Its own record lists a doubt. ", "r²SCAN+rVV10": 0.23, "HSE06-D3(BJ)": 0.25, "rev-vdW-DF2": 0.24, "RPBE": 0.24}, {"member": "Si₀.₅Ge₀.₅", "note": "Its own record lists a doubt.", "r²SCAN+rVV10": 0.11, "HSE06-D3(BJ)": 0.01, "rev-vdW-DF2": 0.13, "RPBE": 0.22}], "agreement": {"margin": 0.03, "all methods but RPBE": {"on_each_member's_sign": {"agree": 1, "disagree": 0, "too_close_to_tell": 1}, "on_each_pair's_order": {"agree": 1, "disagree": 0}}, "all methods": {"on_each_member's_sign": {"agree": 1, "disagree": 0, "too_close_to_tell": 1}, "on_each_pair's_order": {"agree": 0, "disagree": 0, "too_close_to_tell": 1}}, "HSE06-D3(BJ) against r²SCAN+rVV10": {"on_each_member's_sign": {"agree": 1, "disagree": 0, "too_close_to_tell": 1}, "on_each_pair's_order": {"agree": 1, "disagree": 0}, "mean_difference": -0.04, "mean_absolute_difference_as_percent_of_the_mean_size": 35.3, "mean_absolute_difference_in_changes_between_members_as_percent_of_their_mean_size": 100.0}, "rev-vdW-DF2 against r²SCAN+rVV10": {"on_each_member's_sign": {"agree": 2, "disagree": 0}, "on_each_pair's_order": {"agree": 1, "disagree": 0}, "mean_difference": 0.015, "mean_absolute_difference_as_percent_of_the_mean_size": 8.8, "mean_absolute_difference_in_changes_between_members_as_percent_of_their_mean_size": 8.3}, "RPBE against r²SCAN+rVV10": {"on_each_member's_sign": {"agree": 2, "disagree": 0}, "on_each_pair's_order": {"agree": 0, "disagree": 0, "too_close_to_tell": 1}, "mean_difference": 0.06, "mean_absolute_difference_as_percent_of_the_mean_size": 35.3, "mean_absolute_difference_in_changes_between_members_as_percent_of_their_mean_size": 83.3}}}, {"quantity": "the largest rise on the whole way from the reactants to the products, any desorption included, in eV", "methods_and_checks": ["Plane-wave PAW DFT on slabs in the DFT code, with no zero-point terms. A learned potential proposed the structures, r²SCAN+rVV10 converged them, and any other method is a single point on those. This sort of step missed our check against measurements. Against a barrier that we estimated from the measured lifetime of SiH₃ on Si(001) and an assumed prefactor, with zero-point terms added and the lowest of our mechanisms, r²SCAN+rVV10 was 0.34 eV too low (36% of its size). On the same structures the error was 0.34 eV (37%) in HSE06-D3(BJ), 0.53 eV (56%) in rev-vdW-DF2, 0.40 eV (43%) in RPBE. RPBE has no dispersion term, so can put a state that dispersion binds, as it does a large adsorbed molecule, far too high. The methods' agreement is therefore also counted without it."], "members": [{"member": "Si", "note": "Its own record lists a doubt. ", "r²SCAN+rVV10": 0.23, "HSE06-D3(BJ)": 0.25, "rev-vdW-DF2": 0.24, "RPBE": 0.24}, {"member": "Si₀.₅Ge₀.₅", "note": "Its own record lists a doubt.", "r²SCAN+rVV10": 0.11, "HSE06-D3(BJ)": 0.01, "rev-vdW-DF2": 0.13, "RPBE": 0.22}], "agreement": {"margin": 0.03, "all methods but RPBE": {"on_each_member's_sign": {"agree": 1, "disagree": 0, "too_close_to_tell": 1}, "on_each_pair's_order": {"agree": 1, "disagree": 0}}, "all methods": {"on_each_member's_sign": {"agree": 1, "disagree": 0, "too_close_to_tell": 1}, "on_each_pair's_order": {"agree": 0, "disagree": 0, "too_close_to_tell": 1}}, "HSE06-D3(BJ) against r²SCAN+rVV10": {"on_each_member's_sign": {"agree": 1, "disagree": 0, "too_close_to_tell": 1}, "on_each_pair's_order": {"agree": 1, "disagree": 0}, "mean_difference": -0.04, "mean_absolute_difference_as_percent_of_the_mean_size": 35.3, "mean_absolute_difference_in_changes_between_members_as_percent_of_their_mean_size": 100.0}, "rev-vdW-DF2 against r²SCAN+rVV10": {"on_each_member's_sign": {"agree": 2, "disagree": 0}, "on_each_pair's_order": {"agree": 1, "disagree": 0}, "mean_difference": 0.015, "mean_absolute_difference_as_percent_of_the_mean_size": 8.8, "mean_absolute_difference_in_changes_between_members_as_percent_of_their_mean_size": 8.3}, "RPBE against r²SCAN+rVV10": {"on_each_member's_sign": {"agree": 2, "disagree": 0}, "on_each_pair's_order": {"agree": 0, "disagree": 0, "too_close_to_tell": 1}, "mean_difference": 0.06, "mean_absolute_difference_as_percent_of_the_mean_size": 35.3, "mean_absolute_difference_in_changes_between_members_as_percent_of_their_mean_size": 83.3}}}, {"quantity": "the reaction energy, in eV", "methods_and_checks": ["Plane-wave PAW DFT on slabs in the DFT code, with no zero-point terms. A learned potential proposed the structures, r²SCAN+rVV10 converged them, and any other method is a single point on those. This sort of step missed our check against measurements. Against a barrier that we estimated from the measured lifetime of SiH₃ on Si(001) and an assumed prefactor, with zero-point terms added and the lowest of our mechanisms, r²SCAN+rVV10 was 0.34 eV too low (36% of its size). On the same structures the error was 0.34 eV (37%) in HSE06-D3(BJ), 0.53 eV (56%) in rev-vdW-DF2, 0.40 eV (43%) in RPBE. RPBE has no dispersion term, so can put a state that dispersion binds, as it does a large adsorbed molecule, far too high. The methods' agreement is therefore also counted without it."], "members": [{"member": "Si", "note": "Its own record lists a doubt.", "r²SCAN+rVV10": -1.8, "HSE06-D3(BJ)": -1.73, "rev-vdW-DF2": -1.66, "RPBE": -1.63}, {"member": "Si₀.₅Ge₀.₅", "note": "Its own record lists a doubt.", "r²SCAN+rVV10": -1.4, "HSE06-D3(BJ)": -1.31, "rev-vdW-DF2": -1.03, "RPBE": -1.0}], "agreement": {"margin": 0.03, "all methods but RPBE": {"on_each_member's_sign": {"agree": 2, "disagree": 0}, "on_each_pair's_order": {"agree": 1, "disagree": 0}}, "all methods": {"on_each_member's_sign": {"agree": 2, "disagree": 0}, "on_each_pair's_order": {"agree": 1, "disagree": 0}}, "HSE06-D3(BJ) against r²SCAN+rVV10": {"on_each_member's_sign": {"agree": 2, "disagree": 0}, "on_each_pair's_order": {"agree": 1, "disagree": 0}, "mean_difference": 0.08, "mean_absolute_difference_as_percent_of_the_mean_size": 5.0, "mean_absolute_difference_in_changes_between_members_as_percent_of_their_mean_size": 5.0}, "rev-vdW-DF2 against r²SCAN+rVV10": {"on_each_member's_sign": {"agree": 2, "disagree": 0}, "on_each_pair's_order": {"agree": 1, "disagree": 0}, "mean_difference": 0.255, "mean_absolute_difference_as_percent_of_the_mean_size": 15.9, "mean_absolute_difference_in_changes_between_members_as_percent_of_their_mean_size": 57.5}, "RPBE against r²SCAN+rVV10": {"on_each_member's_sign": {"agree": 2, "disagree": 0}, "on_each_pair's_order": {"agree": 1, "disagree": 0}, "mean_difference": 0.285, "mean_absolute_difference_as_percent_of_the_mean_size": 17.8, "mean_absolute_difference_in_changes_between_members_as_percent_of_their_mean_size": 57.5}}}]}